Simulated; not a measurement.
{"material": "HfO2 with Y on 6.25% of the cation sites, compensating vacancies on 1.56% of the O sites and uncompensated vacancies on 3.12% of the O sites, stress-free", "series": ["HfO2 with 2 Y on cation sites, 1 anion vacancy and n uncompensated anion vacancies, in a cell of 32 formula units, stress-free: the number n changes", "Fluorite oxides with 2 Y on cation sites, 1 anion vacancy and 2 uncompensated anion vacancies, in a cell of 32 formula units, stress-free: the host changes", "HfO2 with 2 X on cation sites, 1 anion vacancy and 2 uncompensated anion vacancies, in a cell of 32 formula units, stress-free: the element X changes"], "method": "Plane-wave PAW DFT in our DFT code, with static nuclei, in a neutral periodic cell of 32 formula units, Hf30Y2O61. Structures were searched with the learned potential PET-MAD, which also proposed the steps, and relaxed on r²SCAN+rVV10's forces at the k-point (¼, ¼, ¼). Values in r²SCAN, PBEsol and LDA are each relaxed again in that functional, on its own lattice, and HSE06's are single points on the r²SCAN+rVV10 structures. Energies, gaps and charges are taken on four k-points that include Γ, after a search for lower electronic states, which also tries spin in the main method, and in the others if the gap is narrow. A gap is between the last filled and the first empty level there, a defect's included. The smooth cutoff is centred at 570 eV, or 510 eV in HSE06. The cell's edges are free and its angles held, but for the monoclinic phase's own. The polar phase's long axis is a, its polar and spacer layers alternate along b, and its polar axis is c. Space groups are those of the pure oxides. Each phase was tested for a plateau by relaxing its atoms further, towards 0.001 eV/Å, and then its cell if they moved, and any fall of over 0.5 meV per formula unit was kept. The cations are in one fixed quasi-random arrangement. Coordinations are Hoppe's effective ones, with their weighted bond lengths. PET-MAD tried each compensating vacancy or guest anion on each site in turn, separately in each stress-free phase. Uncompensated vacancies were put in one at a time, and r²SCAN+rVV10 tried each on every distinct site of each stress-free phase. The search for the tetragonal phase leans against forms in which Hf and Zr lose their eighth bond, and of two searches for a sevenfold phase, one that keeps it whole is preferred to one that half collapses. Two cells' levels are lined up by the mean electrostatic potential at their O atoms. There is no vibrational, surface or interface energy.", "known_errors": ["The checks against measurements give mean differences, for r²SCAN+rVV10 unless another method is named. Our marks were set beforehand. A value's is in brackets, and changes between compositions or stresses have to be within 50% of their size, with 80% going the right way.", "The polar phase's lattice constants, against measured ones of HfO2 with Ce, Y or Zr and of ZrO2: 0.6% off on 16 values (mark 1%). This met our marks.", "The HSE06 gap, against a film of Hf0.5Zr0.5O2: 6% too high on 1 value (mark 10%). This met our marks.", "The tetragonal phase's energy over the monoclinic's at 0 K, against the heats of that change in hot HfO2 and ZrO2: 28% too high on 2 values (mark 30%); the change is 98% off. This missed our marks.", "Whether the dopants with which one lab found a high remanent polarisation (Y, La, Sr, Ba, Nd, Sm and Er) favour polar over monoclinic HfO2, at 6.25%, more than those with a low one (Al, Ga, In, Mg, Co and Ni): 42 of 42 pairs go the right way. This met our marks. The order within either group wasn't tested.", "Which way HfO2's phases move with more Y, Sr, Ba, Mg or Ce, against experiment: 5 of 6 go the right way. This met our marks. The wrong one is Mg's.", "Other dopants weren't checked, nor the effects of vacancies or strain.", "VASP's r²SCAN+rVV10 differs by 6% on 23 energies (of 36 meV per formula unit on average).", "In undoped crystals, on 33 energies (of 47 meV per formula unit on average), the differences from the RPA are 6% for r²SCAN+rVV10, 33% for r²SCAN, 13% for PBEsol, 35% for LDA and 50% for HSE06.", "A doped cell's stress-free phases are searched twice, the second time harder. So a lower form may remain.", "Another quasi-random arrangement of the dopants changed 84 energies between phases by 24% on average, and 28 meV per formula unit at most."], "doubts": ["Some of these results are doubtful; see the notes after them."], "energy_over_the_polar_phase_meV_per_formula_unit": {"monoclinic (P2₁/c)": {"r²SCAN+rVV10": -22.6, "r²SCAN": -39.3, "PBEsol": -38.6, "LDA": -27.0, "HSE06": -47.8, "methods_agree_on_the_sign": "yes"}, "antipolar orthorhombic (Pbca)": {"r²SCAN+rVV10": -5.5, "r²SCAN": -3.8, "PBEsol": -3.8, "LDA": -3.4, "HSE06": -0.5, "methods_agree_on_the_sign": "too close to tell"}, "tetragonal (P4₂/nmc)": {"r²SCAN+rVV10": 24.2, "r²SCAN": 26.9, "PBEsol": 21.6, "LDA": 10.6, "HSE06": 22.5, "methods_agree_on_the_sign": "yes"}, "non-polar orthorhombic (Pbcn)": {"r²SCAN+rVV10": 93.0, "r²SCAN": 53.1, "PBEsol": 90.2, "HSE06": 35.7, "methods_agree_on_the_sign": "yes among these, but there is no value in LDA"}}, "lowest_of_these": {"r²SCAN+rVV10": "monoclinic", "r²SCAN": "monoclinic", "PBEsol": "monoclinic", "LDA": "monoclinic", "HSE06": "monoclinic"}, "changes": {"from": "HfO2 with Y on 6.25% of the cation sites and compensating vacancies on 1.56% of the O sites, stress-free", "the monoclinic (P2₁/c) phase's energy over the polar phase's, in meV per formula unit": {"r²SCAN+rVV10": 10.8, "r²SCAN": 10.7, "PBEsol": 11.0, "LDA": 11.1, "HSE06": 11.1, "methods_agree_on_the_sign": "yes"}, "the antipolar orthorhombic (Pbca) phase's energy over the polar phase's, in meV per formula unit": {"r²SCAN+rVV10": 8.9, "r²SCAN": 8.0, "PBEsol": 6.4, "LDA": 6.5, "HSE06": 8.3, "methods_agree_on_the_sign": "yes"}, "the tetragonal (P4₂/nmc) phase's energy over the polar phase's, in meV per formula unit": {"r²SCAN+rVV10": -16.6, "PBEsol": -15.9, "LDA": -15.0, "HSE06": -16.7, "methods_agree_on_the_sign": "yes", "note": "The other case's record lists a doubt on this."}, "the non-polar orthorhombic (Pbcn) phase's energy over the polar phase's, in meV per formula unit": {"r²SCAN+rVV10": 3.6, "r²SCAN": 4.5, "PBEsol": 5.0, "HSE06": 5.8, "methods_agree_on_the_sign": "yes among these, but there is no value in LDA", "note": "The other case's record lists a doubt on this."}, "the polar phase's gap, in eV": {"r²SCAN+rVV10": -2.85, "r²SCAN": -2.86, "PBEsol": -2.59, "LDA": -2.58, "HSE06": -3.43, "methods_agree_on_the_sign": "yes"}, "the polar phase's last filled and first empty levels, in eV": {"HSE06": [3.12, -0.31]}}, "phases": {"polar orthorhombic (Pca2₁)": {"search": "The last vacancy had 62 distinct sites, and r²SCAN+rVV10 refined 6.", "r²SCAN+rVV10": {"a_b_c_A": [5.238, 5.036, 5.056], "volume_per_cation_site_A3": 33.34, "by_element": {"Y": {"coordination": 6.4, "bond_A": 2.256, "bader_charge_e": 2.23}, "Hf": {"coordination": 6.5, "bond_A": 2.125, "bader_charge_e": 2.64}, "O": {"coordination": 3.4, "bond_A": 2.13, "bader_charge_e": -1.37}}, "mean_anion_shifts_from_fluorite_A": {"tetragonal_along_a": 0.352, "polar_along_c": 0.284, "antipolar_along_c": 0.288}, "rms_shift_from_the_pure_phase_A": 0.08}, "r²SCAN": {"a_b_c_A": [5.253, 5.049, 5.073]}, "PBEsol": {"a_b_c_A": [5.234, 5.035, 5.054]}, "LDA": {"a_b_c_A": [5.188, 4.994, 5.008]}, "gap_eV": {"r²SCAN+rVV10": 0.98, "r²SCAN": 1.05, "PBEsol": 0.83, "LDA": 0.8, "HSE06": 1.51}, "lowest_sites_found": [{"what": "anion vacancy", "bonded_sites": ["Hf", "Hf", "Hf", "Hf"], "nearest_dopant_A": 4.2, "nearest_vacancy_A": 2.5}, {"what": "anion vacancy", "bonded_sites": ["Hf", "Hf", "Y"], "nearest_dopant_A": 2.0, "nearest_vacancy_A": 2.5}, {"what": "anion vacancy", "bonded_sites": ["Hf", "Hf", "Hf", "Hf"], "nearest_dopant_A": 5.6, "nearest_vacancy_A": 3.5}]}, "monoclinic (P2₁/c)": {"search": "The last vacancy had 62 distinct sites, and r²SCAN+rVV10 refined 6.", "r²SCAN+rVV10": {"a_b_c_A": [5.261, 5.11, 5.196], "angles_deg": [90.0, 90.0, 99.0], "volume_per_cation_site_A3": 34.49, "by_element": {"Y": {"coordination": 6.3, "bond_A": 2.239, "bader_charge_e": 2.23}, "Hf": {"coordination": 6.4, "bond_A": 2.121, "bader_charge_e": 2.63}, "O": {"coordination": 3.4, "bond_A": 2.127, "bader_charge_e": -1.37}}}, "r²SCAN": {"a_b_c_A": [5.3, 5.135, 5.193], "angles_deg": [90.0, 90.0, 99.2]}, "PBEsol": {"a_b_c_A": [5.273, 5.116, 5.187], "angles_deg": [90.0, 90.0, 99.4]}, "LDA": {"a_b_c_A": [5.215, 5.067, 5.153], "angles_deg": [90.0, 90.0, 99.3]}, "gap_eV": {"r²SCAN+rVV10": 1.09, "r²SCAN": 1.12, "PBEsol": 0.9, "LDA": 0.85, "HSE06": 1.56}, "last_filled_and_first_empty_levels'_shifts_from_the_polar_phase_eV": {"HSE06": [-0.07, -0.02]}, "lowest_sites_found": [{"what": "anion vacancy", "bonded_sites": ["Hf", "Hf", "Hf", "Hf"], "nearest_dopant_A": 4.0, "nearest_vacancy_A": 2.5}, {"what": "anion vacancy", "bonded_sites": ["Hf", "Hf", "Y"], "nearest_dopant_A": 2.1, "nearest_vacancy_A": 2.5}, {"what": "anion vacancy", "bonded_sites": ["Hf", "Hf", "Hf", "Hf"], "nearest_dopant_A": 5.9, "nearest_vacancy_A": 3.8}]}, "antipolar orthorhombic (Pbca)": {"search": "The last vacancy had 62 distinct sites, and r²SCAN+rVV10 refined 6.", "r²SCAN+rVV10": {"a_b_c_A": [5.235, 5.023, 5.046], "volume_per_cation_site_A3": 33.17, "by_element": {"Y": {"coordination": 6.9, "bond_A": 2.283, "bader_charge_e": 2.25}, "Hf": {"coordination": 6.4, "bond_A": 2.123, "bader_charge_e": 2.64}, "O": {"coordination": 3.4, "bond_A": 2.129, "bader_charge_e": -1.37}}}, "r²SCAN": {"a_b_c_A": [5.245, 5.038, 5.064]}, "PBEsol": {"a_b_c_A": [5.232, 5.021, 5.044]}, "LDA": {"a_b_c_A": [5.191, 4.979, 4.997]}, "gap_eV": {"r²SCAN+rVV10": 1.55, "r²SCAN": 1.6, "PBEsol": 1.23, "LDA": 1.12, "HSE06": 2.15}, "last_filled_and_first_empty_levels'_shifts_from_the_polar_phase_eV": {"HSE06": [0.11, 0.74]}, "lowest_sites_found": [{"what": "anion vacancy", "bonded_sites": ["Hf", "Hf", "Hf", "Hf"], "nearest_dopant_A": 4.2, "nearest_vacancy_A": 5.7}, {"what": "anion vacancy", "bonded_sites": ["Hf", "Hf", "Hf", "Hf"], "nearest_dopant_A": 4.2, "nearest_vacancy_A": 5.6}, {"what": "anion vacancy", "bonded_sites": ["Hf", "Hf", "Hf", "Hf"], "nearest_dopant_A": 4.1, "nearest_vacancy_A": 5.6}]}, "tetragonal (P4₂/nmc)": {"search": "The last vacancy had 62 distinct sites, and r²SCAN+rVV10 refined 6.", "r²SCAN+rVV10": {"a_b_c_A": [5.149, 5.062, 5.065], "volume_per_cation_site_A3": 33.0, "by_element": {"Y": {"coordination": 7.7, "bond_A": 2.316, "bader_charge_e": 2.26}, "Hf": {"coordination": 6.5, "bond_A": 2.138, "bader_charge_e": 2.65}, "O": {"coordination": 3.4, "bond_A": 2.146, "bader_charge_e": -1.38}}, "rms_shift_from_the_pure_phase_A": 0.2, "share_of_Hf_and_Zr_with_eight_bonds_of_those_that_vacancies_allow": 0.85}, "r²SCAN": {"a_b_c_A": [5.176, 5.078, 5.078]}, "PBEsol": {"a_b_c_A": [5.143, 5.063, 5.063]}, "LDA": {"a_b_c_A": [5.083, 5.018, 5.02]}, "gap_eV": {"r²SCAN+rVV10": 1.34, "r²SCAN": 1.35, "PBEsol": 1.0, "LDA": 0.96, "HSE06": 1.99}, "last_filled_and_first_empty_levels'_shifts_from_the_polar_phase_eV": {"HSE06": [0.39, 0.87]}, "lowest_sites_found": [{"what": "anion vacancy", "bonded_sites": ["Hf", "Hf", "Hf", "Hf"], "nearest_dopant_A": 4.1, "nearest_vacancy_A": 3.3}, {"what": "anion vacancy", "bonded_sites": ["Hf", "Hf", "Hf", "Hf"], "nearest_dopant_A": 4.0, "nearest_vacancy_A": 3.3}, {"what": "anion vacancy", "bonded_sites": ["Hf", "Hf", "Hf", "Hf"], "nearest_dopant_A": 4.1, "nearest_vacancy_A": 3.6}]}, "non-polar orthorhombic (Pbcn)": {"search": "The last vacancy had 62 distinct sites, and r²SCAN+rVV10 refined 6.", "r²SCAN+rVV10": {"a_b_c_A": [5.655, 4.948, 5.195], "volume_per_cation_site_A3": 36.34, "by_element": {"Y": {"coordination": 4.9, "bond_A": 2.235, "bader_charge_e": 2.18}, "Hf": {"coordination": 5.6, "bond_A": 2.076, "bader_charge_e": 2.65}, "O": {"coordination": 2.9, "bond_A": 2.082, "bader_charge_e": -1.38}}}, "r²SCAN": {"a_b_c_A": [5.711, 4.938, 5.225]}, "PBEsol": {"a_b_c_A": [5.668, 4.943, 5.195]}, "gap_eV": {"r²SCAN+rVV10": 1.17, "r²SCAN": 1.17, "PBEsol": 0.94, "HSE06": 1.44}, "last_filled_and_first_empty_levels'_shifts_from_the_polar_phase_eV": {"HSE06": [0.03, -0.05]}, "lowest_sites_found": [{"what": "anion vacancy", "bonded_sites": ["Hf", "Hf", "Y"], "nearest_dopant_A": 2.1, "nearest_vacancy_A": 4.2}, {"what": "anion vacancy", "bonded_sites": ["Hf", "Hf", "Hf"], "nearest_dopant_A": 5.0, "nearest_vacancy_A": 4.0}, {"what": "anion vacancy", "bonded_sites": ["Hf", "Hf", "Y"], "nearest_dopant_A": 2.0, "nearest_vacancy_A": 4.0}]}}, "r²SCAN+rVV10_structure_of_the_polar_phase": {"cell_A": [[10.476, 0.0, 0.0], [0.0, 10.072, 0.0], [0.0, 0.0, 10.113]], "fractional_positions": {"Y": "0.0129 0.0051 0.0023; 0.2363 0.5083 0.2539", "Hf": "0.0148 0.0089 0.5002; 0.9807 0.2436 0.2504; 0.9829 0.2411 0.7514; 0.0158 0.5091 0.0002; 0.0161 0.5100 0.5028; 0.9832 0.7402 0.2503; 0.9830 0.7398 0.7499; 0.2311 0.0095 0.2557; 0.2322 0.0059 0.7488; 0.2632 0.2365 0.9885; 0.2643 0.2396 0.5029; 0.2338 0.5089 0.7500; 0.2652 0.7405 0.9985; 0.2667 0.7427 0.5017; 0.5206 0.0043 0.9977; 0.5158 0.0076 0.4983; 0.5005 0.2378 0.2623; 0.4844 0.2425 0.7503; 0.5150 0.5098 0.9975; 0.5146 0.5132 0.4972; 0.4832 0.7435 0.2482; 0.4839 0.7420 0.7494; 0.7347 0.0091 0.2500; 0.7338 0.0101 0.7469; 0.7659 0.2429 0.0000; 0.7679 0.2450 0.5017; 0.7312 0.5116 0.2480; 0.7324 0.5091 0.7484; 0.7676 0.7382 0.9969; 0.7662 0.7435 0.4995", "O": "0.1456 0.1478 0.1276; 0.1152 0.1477 0.3761; 0.1308 0.1444 0.6238; 0.1237 0.1505 0.8688; 0.0667 0.4037 0.1756; 0.1795 0.4075 0.4458; 0.0631 0.4133 0.6883; 0.1893 0.4134 0.9400; 0.1262 0.6538 0.1218; 0.1157 0.6478 0.3785; 0.1339 0.6449 0.6258; 0.1169 0.6404 0.8729; 0.0668 0.9128 0.2013; 0.1879 0.9167 0.4399; 0.0649 0.9104 0.6805; 0.1888 0.9042 0.9214; 0.3758 0.1060 0.3696; 0.3832 0.1061 0.6260; 0.3693 0.0993 0.8830; 0.4233 0.3470 0.4172; 0.3144 0.3366 0.6830; 0.4305 0.3417 0.9274; 0.3857 0.6102 0.1218; 0.3732 0.6140 0.3791; 0.3820 0.6034 0.6258; 0.3670 0.6058 0.8734; 0.3191 0.8491 0.1745; 0.4334 0.8427 0.4284; 0.3184 0.8391 0.6796; 0.4381 0.8371 0.9303; 0.6302 0.1461 0.1293; 0.6327 0.1455 0.6180; 0.6154 0.1449 0.8741; 0.5565 0.4130 0.1792; 0.6749 0.4041 0.4231; 0.5648 0.4082 0.6752; 0.6809 0.4097 0.9281; 0.6319 0.6465 0.1243; 0.6181 0.6476 0.3743; 0.6314 0.6442 0.6227; 0.6181 0.6452 0.8729; 0.5632 0.9167 0.1816; 0.6838 0.9152 0.4312; 0.5665 0.9112 0.6821; 0.6853 0.9126 0.9322; 0.8770 0.1132 0.1304; 0.8606 0.1085 0.3775; 0.8830 0.1056 0.6247; 0.8603 0.1115 0.8708; 0.8126 0.3443 0.1801; 0.9314 0.3432 0.4292; 0.8158 0.3413 0.6790; 0.9345 0.3376 0.9329; 0.8803 0.6038 0.1240; 0.8648 0.6052 0.3744; 0.8807 0.6064 0.6240; 0.8661 0.5968 0.8731; 0.8164 0.8410 0.1772; 0.9324 0.8398 0.4327; 0.8148 0.8401 0.6798; 0.9301 0.8261 0.9253"}}, "notes_on_the_results": {"doubts": ["In the polar phase our DFT code warned of no_initial_moments.", "In LDA, the Pbcn phase relaxed to a structure nearer to the polar phase. It ended 0.08 Å rms from the pure polar phase, with 0 atoms over 0.7 Å from its sites, and 6% of the way to another variant of it.", "In the Pbcn phase our DFT code warned of no_initial_moments."]}, "run_times": ["one phase's search with PET-MAD, and its r²SCAN+rVV10 relaxations in our DFT code, 5 runs (95 atoms): 661 to 1,658 s each on 4 vCPUs (AMD EPYC).", "one phase's search with PET-MAD, and its r²SCAN+rVV10 relaxations in our DFT code, 5 runs (95 atoms): 1,033 to 1,772 s each on 8 vCPUs (AMD EPYC).", "r²SCAN+rVV10 single points in our DFT code with a vacancy on each distinct site, and relaxations with steps from PET-MAD, 10 runs (93 to 94 atoms): 1,938 to 4,957 s each on 8 vCPUs (AMD EPYC, AMD EPYC 9755, Intel Xeon).", "tighter r²SCAN+rVV10 relaxations of the phases in our DFT code, 5 runs (93 atoms): 66 to 561 s each on 8 vCPUs (AMD EPYC, Intel Xeon).", "r²SCAN+rVV10 single points in our DFT code, with a search for lower electronic states and Bader charges (93 atoms): 6,507 s on 8 vCPUs (Intel Xeon).", "the phases, bands and saddle relaxed again in r²SCAN, in our DFT code, with steps from PET-MAD (93 atoms): 9,322 s on 8 vCPUs (Intel Xeon).", "tighter r²SCAN relaxations of the phases in our DFT code (93 atoms): 1,192 s on 8 vCPUs (Intel Xeon).", "r²SCAN single points in our DFT code, with a search for lower electronic states (93 atoms): 1,514 s on 8 vCPUs (Intel Xeon).", "the phases, bands and saddle relaxed again in PBEsol, in our DFT code, with steps from PET-MAD (93 atoms): 9,403 s on 8 vCPUs (AMD EPYC).", "tighter PBEsol relaxations of the phases in our DFT code (93 atoms): 335 s on 8 vCPUs (Intel Xeon).", "PBEsol single points in our DFT code, with a search for lower electronic states (93 atoms): 4,299 s on 8 vCPUs (Intel Xeon).", "the phases, bands and saddle relaxed again in LDA, in our DFT code, with steps from PET-MAD (93 atoms): 11,340 s on 8 vCPUs (Intel Xeon).", "tighter LDA relaxations of the phases in our DFT code (93 atoms): 175 s on 8 vCPUs (Intel Xeon).", "LDA single points in our DFT code, with a search for lower electronic states (93 atoms): 766 s on 8 vCPUs (AMD EPYC).", "HSE06 single points in our DFT code, with a search for lower electronic states (93 atoms): 27,499 s on 16 vCPUs (Intel Xeon)."]}